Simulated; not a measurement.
{"formula": "Ti5Si2C3", "space_group": "R-3m", "property": "surface energy and work function", "of": {"face": "(1 0 -1 1)", "terminations": ["Ti, with C at 0.95 Å, Si at 1.65 Å, Ti at 1.90 Å and Ti at 2.41 Å beneath it as cut", "Si, with Ti at 0.76 Å, Ti at 1.00 Å, C at 1.58 Å, C at 1.95 Å and Ti at 2.39 Å beneath it as cut"]}, "method": {"name": "r²SCAN on a slab", "program": "dft", "known_error": "In our r²SCAN tests, work functions were 0.2 eV too low on average and up to 0.7 (37 faces of 16 crystals), and five elements' mean surface energies within 21% of measurement; compounds' are untested."}, "notes": ["The surface stress is rough: in our test on one face of a metal, it went from 0.8 to 1.9 N/m with the mesh and the thickness.", "The cut isn't flat, but goes round some atoms.", "The cut breaks 34.3 Ti–Ti (2.92 to 3.06 Å), 12.9 Ti–C (2.09 to 2.18 Å) and 10.7 Ti–Si (2.69 Å) bonds per nm², for the two new faces together.", "The slab's two sides differ, so its energy and stress are their means, and any pair of numbers is in the order of the terminations.", "The slab is bare and stoichiometric. A learned potential (PET-OMat) chose its cut and starting positions, from which r²SCAN relaxed it, with its middle held. A reconstruction may have been missed, and no other thickness was tried."], "structure": {"cell": {"a": 3.06, "c": 45.691}, "sites": [["Ti", "3a", 0, 0, 0], ["Ti", "6c", 0, 0, 0.1921], ["Ti", "6c", 0, 0, 0.2809], ["Si", "6c", 0, 0, 0.0967], ["C", "3b", 0, 0, 0.5], ["C", "6c", 0, 0, 0.3614]], "relaxed_in": "r²SCAN", "starting_structure": "a calculated one, made by putting other elements into a structure from the Materials Project or the Crystallography Open Database and relaxing it with the learned potential PET-OMat", "slab": {"atoms": 40, "thickness_A": 10.6, "surface_cell": {"a": 3.06, "b": 15.33, "gamma": 95.7}}}, "values": {"mean_surface_energy_J_per_m2": 2.33, "work_function_eV": [3.33, 4.08], "mean_tensile_surface_stress_averaged_over_directions_N_per_m": 2.0, "outer_atoms_move_out_from_slab_middle_A": [{"Ti": -0.22}, {"Si": -0.31}]}, "ground_state": {"method": "r²SCAN", "program": "dft", "energy_above_hull_meV_per_atom": 13, "magnetic_order": "none"}, "run_times": {"this_property": ["The learned potential PET-OMat, first guess at the structure, which DFT may not use (10 atoms): 8 s on 4 vCPUs (Intel Xeon).", "The learned potential PET-OMat, screening and relaxations of candidate slabs, 3 runs (at most 112 atoms): from 47 s (1 face) to 5.9 min (14 faces) on 16 vCPUs (AMD EPYC), summing to 8.3 min.", "r²SCAN relaxation in a fixed cell, 2 runs (40 atoms, 36 k-points, cell with vacuum): 34 s (6 steps) and 80 s (5 steps) on 16 vCPUs (AMD EPYC).", "r²SCAN single point, 4 runs: from 23 s (10 atoms, 1,800 k-points) to 95 s (40 atoms, 72 k-points, cell with vacuum) on 16 vCPUs (AMD EPYC), summing to 3.2 min.", "r²SCAN relaxation in a fixed cell (20 atoms, 84 k-points, cell with vacuum, 5 steps): 60 s on 4 vCPUs (AMD EPYC 9R45).", "r²SCAN relaxation in a fixed cell (20 atoms, 84 k-points, cell with vacuum, 5 steps): 20 s on 16 vCPUs (AMD EPYC).", "r²SCAN single point, 2 runs (20 atoms): 79 s (198 k-points, cell with vacuum) and 2.6 min (990 k-points) on 4 vCPUs.", "r²SCAN single point (20 atoms, 198 k-points, cell with vacuum): 32 s on 16 vCPUs (AMD EPYC).", "Together these used 4.1 vCPU-hours.", "These runs were for 4 cuts of its faces together."]}}